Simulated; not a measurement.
{"formula": "La2Co5Zn5", "space_group": "Pmmm", "property": "Bader charges", "method": {"name": "r²SCAN, with Bader's analysis of the density", "program": "our DFT code", "known_error": "In our tests on over 100 crystals, our DFT code's and VASP's mean charges of an element differed by 0.01 e in the median, and by about 0.3 e at most, in perchlorates, where our DFT code's match a calculation with all the electrons."}, "notes": ["Sites are numbered by element in the order of the structure's list, and are given only where an element's atoms differ by 0.05 e or more.", "A Bader charge is not an oxidation state: in a salt it's usually smaller, and in an alloy it also counts how the atoms share the space.", "Our own script averages the atoms' charges, and gives any maximum of the density on a bond between two like atoms of a non-metal or metalloid to those atoms.", "Electrons between the atoms, as in an electride, count as an atom's unless the density has a maximum there.", "The remaining notes are on the crystal's structure and ground state.", "r²SCAN puts the magnetic metals Cr, Fe and Co too low in energy beside many of their compounds, so one that has been made can seem unstable, most of all where that element is among its competing phases.", "r²SCAN can give a metal moments that are too large, or that the real one lacks, and can choose the wrong order."], "structure": {"cell": {"a": 4.17, "b": 5.072, "c": 9.136}, "sites": [["La", "1a", 0, 0, 0], ["La", "1g", 0, 0.5, 0.5], ["Co", "1d", 0.5, 0, 0.5], ["Co", "4v", 0.5, 0.2488, 0.2585], ["Zn", "1f", 0.5, 0.5, 0], ["Zn", "2q", 0, 0, 0.3285], ["Zn", "2r", 0, 0.5, 0.1775]], "relaxed_in": "r²SCAN", "starting_structure": "a guess, made by putting other elements into a known structure and scaling its cell"}, "values": {"mean_charges_e": {"La": 1.39, "Co": -0.32, "Zn": -0.24}, "charges_of_unlike_sites_e": {"Co1": -0.25, "Co2": -0.34}, "mean_basin_volumes_Å3": {"La": 21.0, "Co": 15.5, "Zn": 14.8}}, "ground_state": {"method": "r²SCAN", "program": "our DFT code", "energy_above_hull_meV_per_atom": 107, "magnetic_order": "antiferromagnetic"}, "run_times": {"this_property": ["Our DFT code, r²SCAN single point with Bader charges (24 atoms, 224 k-points, spin-polarised): 65 s on 16 vCPUs (AMD EPYC)."]}}